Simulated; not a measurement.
{"formula": "Ba4CaTi5O15", "space_group": "P4/mmm", "property": "effective masses", "method": {"name": "r²SCAN without spin–orbit coupling or phonons, as the bare bands' conductivity masses, averaged over each edge's carriers at 300 K", "program": "The DFT code and BoltzTraP2 26.3.1", "known_error": "In our tests against HSE06 with spin–orbit coupling, r²SCAN's mean masses were 8% off for the electrons of 12 semiconductors and 13% off for the holes of nine, which were mostly too light."}, "notes": ["A carrier's mass is the harmonic mean over directions.", "The distance to the next band is the least at one k-point, among the states within 0.1 eV of the edge.", "The calculated cell is nearly 5 copies of a smaller one. That folds the bands, so the next band can be the same one, brought from another wavevector.", "The remaining notes are on the crystal's structure and ground state.", "The gap in r²SCAN is typically 20 to 30% too narrow, by our tests."], "structure": {"cell": {"a": 3.967, "c": 19.827}, "sites": [["Ba", "2g", 0, 0, 0.196], ["Ba", "2g", 0, 0, 0.3988], ["Ca", "1a", 0, 0, 0], ["Ti", "1d", 0.5, 0.5, 0.5], ["Ti", "2h", 0.5, 0.5, 0.095], ["Ti", "2h", 0.5, 0.5, 0.2975], ["O", "1c", 0.5, 0.5, 0], ["O", "2e", 0, 0.5, 0.5], ["O", "2h", 0.5, 0.5, 0.1966], ["O", "2h", 0.5, 0.5, 0.3988], ["O", "4i", 0, 0.5, 0.0925], ["O", "4i", 0, 0.5, 0.2974]], "relaxed_in": "r²SCAN", "starting_structure": "a calculated one from the Materials Project"}, "values": {"electron_mass_mₑ": 0.75, "electron_masses_by_direction_mₑ": {"in the ab plane": 0.69, "along c": 0.9}, "electron_density_of_states_mass_mₑ": 2.1, "effective_density_of_conduction_states_at_300_K_per_cm3": 7.8e+19, "distance_to_the_next_conduction_band_eV": 0.01, "hole_mass_mₑ": 2.4, "hole_masses_by_direction_mₑ": {"in the ab plane": 1.9, "along c": 4.4}, "hole_density_of_states_mass_mₑ": 4.8, "effective_density_of_valence_states_at_300_K_per_cm3": 2.6e+20, "distance_to_the_next_valence_band_eV": 0.0}, "ground_state": {"method": "r²SCAN", "program": "dft", "energy_above_hull_meV_per_atom": 22, "magnetic_order": "none"}, "run_times": {"this_property": ["r²SCAN single point with band energies, 6 runs (25 atoms, 32 k-points): from 12 s (bands at 40 k-points) to 40 s (bands at 320 k-points) on 16 vCPUs (AMD EPYC), summing to 2.5 min.", "r²SCAN single point with band energies (25 atoms, 32 k-points, bands at 1 k-point): 16 s on 4 vCPUs (AMD EPYC).", "BoltzTraP2, band interpolation and Boltzmann transport (25 atoms, 20 bands, 573 irreducible k-points): 27 s on 4 vCPUs (AMD EPYC).", "Together these used 42 vCPU-minutes."]}}